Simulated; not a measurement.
{"formula": "AcAg4Cd2", "space_group": "I4/mmm", "property": "optical response and colour of a metal", "method": {"name": "r²SCAN", "program": "dft", "known_error": "In our tests on 21 metals, its reflectance near 633 nm missed the measured one by 4 percentage points in the median, but by 19 to 28 in copper, TiN and AuAl₂, and in an earlier test by 38 in VN."}, "notes": ["The spectrum is that of independent particles, without local fields or spin–orbit coupling. The free electrons' damping isn't calculated, but taken as 0.1 eV. The transitions between bands are smeared by 0.1 eV, and their lifetimes, which would smooth peaks and dips, are left out.", "A reflectance is a flat surface's at normal incidence, and the colour is that of its mirror reflection in daylight. They and ε are means over polarisations. The film is free-standing and has that mean ε, and the sunlight is AM1.5G. The sphere is far smaller than the wavelength, and a value for a range is a mean over photon energy. The dip is the lowest clear local minimum from 390 to 750 nm, and its place is only rough.", "r²SCAN puts the filled d bands of Ag too high, so any transitions from them begin too low, in a true metal by some tenths of an eV.", "The lowest plasmon is taken as the first energy at which ε₁ rises through zero with an ε₂ under 2, or under 5 if that zero is sharp. The strongest peak of energy loss can lie far higher."], "values": {"unscreened_plasma_energy_of_free_electrons_eV": 5.04, "least_unscreened_plasma_energy_over_polarisations_eV": 4.88, "polarisation_of_plasmon_and_onset": "none, as they are those of the mean ε", "lowest_plasmon_eV": 7.22, "interband_onset_eV": null, "reflectance_percent": {"450 nm": 56, "550 nm": 61, "633 nm": 66, "650 nm": 67}, "permittivity_at_633_nm": {"ε1": -10, "ε2": 14}, "dip_in_reflectance": {"wavelength_nm": 500, "reflectance_percent": 52}, "interband_ε2": {"0.5 eV": 70, "0.75 eV": 44, "1 eV": 35, "1.25 eV": 29, "1.5 eV": 28, "2 eV": 14, "3 eV": 11, "5 eV": 3.9}, "plasmonic_quality_−ε1/ε2_at_633_nm": 0.7, "colour_CIELAB": {"L*": 82, "a*": 5, "b*": 4, "C*": 7}, "sunlight_absorbed_by_an_opaque_piece_percent": 33, "daylight_through_a_10_nm_film_percent": 32, "width_of_hyperbolic_range_eV": 0.0, "absorption_of_a_small_sphere_in_water_um2_per_um3": {"400 to 700 nm": 20, "700 to 1350 nm": 4.3}, "mean_interband_ε2_from_800_to_2500_nm": 38}, "structure": {"cell": {"a": 7.318, "c": 5.668}, "sites": [["Ac", "2a", 0, 0, 0], ["Ag", "8h", 0.3092, 0.3092, 0], ["Cd", "4d", 0, 0.5, 0.25]], "relaxed_in": "r²SCAN", "starting_structure": "a calculated one from the Alexandria database"}, "ground_state": {"method": "r²SCAN", "program": "dft", "energy_above_hull_meV_per_atom": 0, "magnetic_order": "none"}, "notes_on_the_results": {"notes": ["The free electrons' plasma energy is 5.04 eV (4.9 across c and 5.4 along c). With the transitions between bands, the lowest plasmon lies at 7.22 eV, where the mean ε₁ rises through zero and ε₂, with the free electrons' part, is 2.0. By axis, the lowest plasmons are: none under 8 eV (a zero at 7.26 eV is too damped) across c and 7.17 eV along c.", "The mean ε₂ of the transitions between bands is already over 1 at 0.3 eV, the lowest energy that is looked at, so no onset is given. A clear window, in which it stays under 1 just above the plasmon, is looked for only where the plasmon lies under 5 eV.", "At 633 nm, depending on the polarisation, it reflects 63% across c and 72% along c, a contrast of 9 points.", "The absorption of a small sphere of it in water has no strong, clear peak between 0.5 and 5 eV, but rises to 114 μm² per μm³ by 5 eV. The sphere's plasmon needs ε₁ near −3.5 and a small ε₂.", "From 7.58 eV to 7.75 eV, ε₁ is negative for one polarisation and positive for another, and that is the widest of several such stretches. But to count as hyperbolic it has to be larger in size than ε₂ in both, and no such range is 0.05 eV wide. Within that stretch it comes nearest at 7.64 eV, where ε is −0.16 + 2.6i across c and 0.17 + 2.8i along c."]}, "run_times": {"this_property": ["r²SCAN single point with independent-particle optics (7 atoms, 360 k-points, 56 empty bands, k·p interpolation between the k-points): 41 min on 4 vCPUs (Intel Xeon)."]}}